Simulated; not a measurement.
{"film": "borosilicate glass with four B to 15 Si", "guest": "Ba", "charge": "+2", "method": "Plane-wave PAW DFT in our DFT code, at Γ, in fixed periodic cells with one added atom of the guest. Many starts were proposed by a learned potential, and r²SCAN found every structure here, with a cutoff of 330 eV, coarse grids and a held total spin. Energies are single points at those structures, with a free spin and the program's search for lower electronic states, in r²SCAN, r²SCAN+rVV10 and PBEsol at 570 eV, and in HSE06 and DD-PBE0 at 510 eV. (The cutoffs are smooth, and the program's warnings quote their upper ends, 10% higher.) Another method may prefer another site, spin or path than r²SCAN's. DD-PBE0 is PBE0 with 1/ε∞ of exact exchange, here 0.47. A full shell with a wide gap was tested for a magnetic state only in r²SCAN. There is no spin–orbit coupling, and no thermal or zero-point term. A cell's highest filled and lowest empty Kohn–Sham levels are given where they lie at the guest, shifted for its images, which can put them outside the gap.", "cells": "The film is modelled by 5 periodic cells, with no surface, which were chosen from 12 for a low energy and a wide gap. Each was built from chosen groups, with no dangling bond, by Wooten, Winer and Weaire's bond switching on our own rough springs, at a chosen 2.12 g/cm³, so its chemistry is assumed, and a deposited film has more defects. The learned potential PET-MAD-S 1.6 then relaxed each, with or without a brief anneal, and kept whichever of 40 or more local disturbances lowered it, and r²SCAN+rVV10 relaxed it to zero stress. This record uses 2 of them.", "check_against_measurements": "This film and charge haven't been checked. In the method's main check, which it missed, singly charged ions' barriers in SiO₂ and As₂Se₃ were about a quarter too low. Six looser comparisons were from 56% too low to 31% too high, and four disputed or doubtful measurements were missed by factors of 2 to 9.", "known_errors": "Cells' barriers scatter by a median 21% of their mean. A missed chain leaves a barrier too high, and a missed site too low. Searched twice as hard from another seed, 11 barriers under 2.8 eV moved by a mean of 7% (37% at worst). Higher ones are usually too high: 11 moved by a mean of 12% (39% at worst), mostly downwards. The RPA, at r²SCAN's structures, differed from 113 full shells' barriers by a mean of 4%, and VASP's r²SCAN from 14 barriers by 1%. In cells four times as large, 9 barriers at charge +1 moved by a mean of 1.4%, and 3 other saddles weren't found again. Real films have rarer and deeper traps, and other defects, than a few small cells do.", "film_alone": {"atoms_in_a_cell": {"Si": 30, "B": 8, "O": 72}, "density_g_per_cm3": 2.11, "r²SCAN_permittivity_at_Γ_as_a_median_of_three_cells": {"static": 3.62, "optical": 2.11}, "gap_at_Γ_eV": {"r²SCAN": 6.36, "r²SCAN+rVV10": 6.22, "PBEsol": 5.68, "HSE06": 7.48, "DD-PBE0": 10.54}}, "definitions": "A cell's barrier is the highest top on the lowest chain of hops found that takes the guest from its lowest site to a site at least 10 Å away, and counts from the lowest site. The search, in r²SCAN, pulled the guest from the low sites in many directions, ran elastic bands between some of them, converged the saddles that mattered, and relaxed to both sides of each. The other methods were run only at the first site and r²SCAN's one or two highest tops, so they can miss their own highest. It's that atom's own barrier, with no field and no other defect. The charge is the whole cell's, and the barrier has no correction for its images. The film's strain energy is that of its atoms as they stand, with the guest taken away, over the untouched film. Its lasting change compares the last site with the first, each emptied and relaxed. Two of the film's atoms count as bonded up to 0.33 Å over their covalent radii's sum, unless both are Si, Ge, B or P and they share two or more N, O or C neighbours. A bond is listed as broken or made only if their distance also changes by over 0.5 Å, and a metal's contacts with metals, Si or Ge aren't listed.", "this_charge's_mean_energy_over_the_stablest_at_mid-gap_eV": {"r²SCAN": 0.0, "HSE06": 0.0}, "mean_barrier_eV": {"r²SCAN": 1.12, "r²SCAN+rVV10": 1.14, "PBEsol": 1.11, "HSE06": 1.08, "DD-PBE0": 1.1}, "methods_spread_percent_of_r²SCAN's": 5, "methods_agree_on_the_cells'_order": true, "rates": {"about": "log₁₀ of the rate a second of such a move, from each method's mean barrier, with an assumed prefactor of 10¹³ a second, no field, and the film and the charge unchanged. An error of 0.2 eV is 1.5 powers of ten at 400 °C.", "100 °C": {"r²SCAN": -2.1, "r²SCAN+rVV10": -2.4, "PBEsol": -2.0, "HSE06": -1.6, "DD-PBE0": -1.9, "r²SCAN's_slowest_and_fastest_cells": [-5.2, 1.0]}, "400 °C": {"r²SCAN": 4.6, "r²SCAN+rVV10": 4.5, "PBEsol": 4.7, "HSE06": 4.9, "DD-PBE0": 4.8, "r²SCAN's_slowest_and_fastest_cells": [2.9, 6.3]}}, "by_cell": {"cell 1": {"search": "97 pulls and 6 bands met 14 sites and 8 converged saddles, in 4,282 force calls, until nothing was left to try.", "barrier_eV": {"r²SCAN": 0.89, "r²SCAN+rVV10": 0.9, "PBEsol": 0.89, "HSE06": 0.86, "DD-PBE0": 0.81}, "r²SCAN": {"lowest_site": {"film's_bonds_changed": "none", "neighbours_Å": "O 2.76, O 2.89, O 2.95, O 2.96, O 2.99, O 3.02, O 3.09, O 3.19", "guest's_Bader_charge_e": 1.76, "cell's_moment_μB": 0, "film's_strain_energy_eV": 1.1, "atoms_within_3.6_Å_of_the_guest_xyz": "O 0.56 -2.67 0.40; O -2.63 1.18 -0.23; O -0.90 2.60 1.05; O -0.38 1.68 -2.41; O 2.19 0.95 1.79; O 2.40 -1.46 1.09; O 2.08 1.36 -1.84; O -2.93 -1.26 -0.03; B 1.91 -2.68 0.72; O 0.93 -0.46 -3.26; Si 1.03 1.14 -3.06; Si -2.19 2.72 0.04"}, "highest_top": {"distance_from_the_lowest_site_Å": 4.5, "film's_bonds_changed_since_then": "none", "neighbours_Å": "O 2.77, O 2.78, O 2.92, O 3.03, O 3.22", "guest's_Bader_charge_e": 1.79, "cell's_moment_μB": 0, "lowest_empty_level": {"over_the_film's_valence_edge_eV": 3.94, "share_on_the_guest": 0.39}, "film's_strain_energy_eV": 1.0, "atoms_within_3.6_Å_of_the_guest_xyz": "O 0.29 2.13 1.75; O 2.14 -0.48 1.70; O -1.98 2.01 0.74; O -0.08 2.95 -0.68; Si -0.72 3.03 0.81; O 3.14 -0.21 -0.67; Si 3.15 -1.21 0.62; O 2.36 2.46 0.77; O 2.38 -2.57 0.16; B 1.64 2.45 1.92; O 0.25 -1.40 3.23"}, "hops": [{"top_eV": 0.89, "neighbours_at_the_top_Å": "O 2.77, O 2.78, O 2.92, O 3.03, O 3.22", "next_site_eV": 0.4, "neighbours_there_Å": "O 2.76, O 2.86, O 2.87, O 2.99, O 3.00, O 3.18", "guest_moves_Å": 7.9, "film's_largest_move_Å": 0.6, "lesser_sites_passed": 1}, {"top_eV": 0.55, "neighbours_at_the_top_Å": "O 2.71, O 2.71, O 2.87, O 2.98, O 3.15, O 3.16", "next_site_eV": 0.47, "neighbours_there_Å": "O 2.73, O 2.74, O 2.79, O 2.89, O 2.92, O 2.95, O 3.15", "guest_moves_Å": 2.3, "film's_largest_move_Å": 0.5}], "film's_bonds_changed_at_the_end": "none", "lasting_change_in_the_film_eV": 0.0}}, "cell 2": {"search": "161 pulls and 8 bands met 20 sites and 8 converged saddles, in 6,171 force calls, of which the last 4,065 gained little or nothing.", "barrier_eV": {"r²SCAN": 1.35, "r²SCAN+rVV10": 1.39, "PBEsol": 1.34, "HSE06": 1.31, "DD-PBE0": 1.38}, "r²SCAN": {"lowest_site": {"film's_bonds_changed": "none", "neighbours_Å": "O 2.73, O 2.83, O 2.83, O 2.85, O 2.87, O 2.92, O 2.96, O 3.04", "guest's_Bader_charge_e": 1.75, "cell's_moment_μB": 0, "film's_strain_energy_eV": 1.04, "atoms_within_3.6_Å_of_the_guest_xyz": "O -2.65 0.40 -0.53; O 0.00 -2.65 0.98; O 0.31 -0.84 2.68; O -2.22 0.41 1.73; O 1.40 2.12 -1.34; O 0.85 -1.24 -2.50; O 1.89 1.94 1.20; O -0.65 -2.60 -1.42; B -3.13 0.64 0.73; B 0.20 -2.46 -2.49; Si 0.65 -2.44 2.45"}, "highest_top": {"distance_from_the_lowest_site_Å": 8.0, "film's_bonds_changed_since_then": "none", "neighbours_Å": "O 2.67, O 2.81, O 2.92, O 3.00, O 3.25, O 3.38", "guest's_Bader_charge_e": 1.78, "cell's_moment_μB": 0, "film's_strain_energy_eV": 1.22, "atoms_within_3.6_Å_of_the_guest_xyz": "O 2.02 -0.68 1.61; O 1.35 1.65 -1.83; O 0.04 -2.88 0.47; O 1.70 2.38 0.65; O 0.09 -0.30 3.23; O 3.17 -0.92 -0.76; Si 1.43 2.97 -0.84; O 0.01 0.19 -3.46; O -2.27 -2.66 0.27; B -1.15 -3.37 -0.07; O -0.12 3.49 -0.77; Si 1.42 -1.20 3.08"}, "hops": [{"top_eV": 0.86, "neighbours_at_the_top_Å": "O 2.71, O 2.75, O 2.79, O 3.13, O 3.21, O 3.31, O 3.37", "next_site_eV": 0.7, "neighbours_there_Å": "O 2.64, O 2.82, O 2.85, O 3.01, O 3.04, O 3.09, O 3.17", "guest_moves_Å": 4.1, "film's_largest_move_Å": 1.2, "lesser_sites_passed": 1}, {"top_eV": 1.21, "neighbours_at_the_top_Å": "O 2.61, O 2.76, O 2.87, O 2.91, O 3.14", "next_site_eV": 0.86, "neighbours_there_Å": "O 2.65, O 2.78, O 2.78, O 2.81, O 2.83, O 2.94, O 3.14", "guest_moves_Å": 3.5, "film's_largest_move_Å": 0.7, "lesser_sites_passed": 2}, {"top_eV": 1.35, "neighbours_at_the_top_Å": "O 2.67, O 2.81, O 2.92, O 3.00, O 3.25, O 3.38", "next_site_eV": 1.11, "neighbours_there_Å": "O 2.67, O 2.69, O 2.77, O 2.79, O 2.85, O 3.03, O 3.17, O 3.38", "guest_moves_Å": 5.2, "film's_largest_move_Å": 1.2, "lesser_sites_passed": 2}], "film's_bonds_changed_at_the_end": "none", "lasting_change_in_the_film_eV": -0.07}}}, "run_times": ["further relaxations at one charge, in r²SCAN at the searches' cutoff, in our DFT code, 2 runs (111 atoms): 75 to 80 s each on one H100.", "a stretch of the search for hops, in r²SCAN at the searches' cutoff, in our DFT code, 2 runs (111 atoms): 438 to 690 s each on one H100.", "single points in r²SCAN, with the search for lower states, in our DFT code, 5 runs (110 to 111 atoms): 66 to 526 s each on 8 vCPUs (AMD EPYC 9755).", "single points in r²SCAN, then r²SCAN+rVV10, then PBEsol, with the search for lower states, in our DFT code, 5 runs (111 atoms): 94 to 202 s each on 8 vCPUs (AMD EPYC 9755).", "single points in HSE06, then DD-PBE0, with the search for lower states, in our DFT code, 5 runs (111 atoms): 14 to 21 s each on one H100.", "relaxations of the film with the guest taken out, in r²SCAN at the searches' cutoff, in our DFT code, 2 runs (110 atoms): 425 to 439 s each on 4 vCPUs (AMD EPYC 9755)."]}